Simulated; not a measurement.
{"formula": "La4B2CI5", "space_group": "C2/m", "property": "surface energy and work function", "of": {"face": "(1 0 0)", "termination": "2 I, with LaI2 at 0.38 Å beneath it as cut"}, "method": {"name": "r²SCAN+rVV10 on a slab", "program": "dft", "known_error": "In our r²SCAN tests, work functions were 0.2 eV too low on average and up to 0.7 (37 faces of 16 crystals), and five elements' mean surface energies within 21% of measurement; compounds' are untested."}, "notes": ["The surface stress is rough: in our test on one face of a metal, it went from 0.8 to 1.9 N/m with the mesh and the thickness.", "The cut breaks 5.0 La–I (3.46 to 3.63 Å) bonds per nm², for the two new faces together.", "The slab is bare and stoichiometric. A learned potential (PET-OMat) chose its cut and starting positions, from which r²SCAN+rVV10 relaxed it. A reconstruction may have been missed, and no other thickness was tried.", "The values leave out spin–orbit coupling."], "caution": "Some of these results are doubtful; see the notes after them.", "values": {"surface_energy_J_per_m2": 0.19, "work_function_eV": 3.16, "tensile_surface_stress_averaged_over_directions_N_per_m": 0.0, "outer_atoms_move_out_from_slab_middle_A": {"I": 0.02}}, "structure": {"cell": {"a": 23.518, "b": 4.277, "c": 18.871, "beta": 125.72}, "sites": [["La", "4i", 0.0049, 0, 0.5924], ["La", "4i", 0.0116, 0, 0.8734], ["La", "4i", 0.3426, 0, 0.3955], ["La", "4i", 0.3693, 0, 0.8972], ["B", "4g", 0, 0.1851, 0], ["B", "4i", 0.4964, 0, 0.0493], ["C", "4i", 0.4636, 0, 0.4758], ["I", "4i", 0.1615, 0, 0.2582], ["I", "4i", 0.1617, 0, 0.4794], ["I", "4i", 0.1792, 0, 0.7504], ["I", "4i", 0.1811, 0, 0.0172], ["I", "4i", 0.4836, 0, 0.2635]], "relaxed_in": "r²SCAN+rVV10", "starting_structure": "a calculated one from the Materials Project", "slab": {"atoms": 48, "thickness_A": 19.1, "surface_cell": {"a": 4.28, "b": 18.87, "gamma": 90.0}}}, "ground_state": {"method": "r²SCAN+rVV10", "program": "dft", "energy_above_hull_meV_per_atom": 3, "magnetic_order": "none"}, "notes_on_the_results": {"notes": ["The atoms of so soft a crystal can stay where the learned potential left them, with forces under the limit, so the outer atoms' moves are unsure."]}, "run_times": {"this_property": ["The learned potential PET-OMat, first guess at the structure, which DFT may not use (24 atoms): 9 s on 4 vCPUs (Intel Xeon).", "The learned potential PET-OMat, screening and relaxations of candidate slabs, 3 runs (at most 112 atoms): from 90 s (1 face) to 7.1 min (13 faces) on 16 vCPUs, summing to 10 min.", "r²SCAN+rVV10 relaxation in a fixed cell, 3 runs (cell with vacuum): from 2.4 min (48 atoms, 18 k-points, 6 steps) to 3.1 min (24 atoms, 36 k-points, 6 steps) on 16 vCPUs (Intel Xeon), summing to 8.3 min.", "r²SCAN+rVV10 single point, 6 runs: from 75 s (48 atoms, 39 k-points, cell with vacuum) to 6.0 min (24 atoms, 325 k-points) on 16 vCPUs (Intel Xeon), summing to 23 min.", "Together these used 11 vCPU-hours.", "These runs were for 3 cuts of its faces together."]}}